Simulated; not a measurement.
{"material": "amorphous Sb₂₂Ge₂₁As₁₉Se₃₈", "nominal_atomic_percent": {"As": 19.0, "Ge": 21.0, "Sb": 22.0, "Se": 38.0}, "how_its_cells_were_made": "A learned potential (a NEP) cooled 6 melts of about 100 atoms (starting temperature 1200 K) at 0.7 K/ps, under 0.3 GPa, and another, PET-MAD, annealed them. VASP, in r²SCAN+rVV10 without spin, then relaxed each glass's atoms and volume at 0 K. The melts were cooled under a load, which was chosen to bring six trial glasses near their measured densities. So fast a quench leaves more disorder than a real glass has, and the composition may really crystallise or unmix.", "cell": "Number 1 of 6. One cell's values scatter about the glass's.", "atoms_in_the_cell": {"As": 19, "Ge": 21, "Sb": 21, "Se": 37}, "structure": {"method": "A learned potential's quench, last relaxed in r²SCAN+rVV10 by our DFT code.", "cubic_cell_side_angstrom": 14.036, "positions_angstrom": {"As": [[5.58, 3.41, 13.66], [12.82, 4.17, 9.46], [1.2, 4.25, 9.89], [0.54, 2.76, 4.62], [11.34, 3.85, 4.31], [9.39, 1.64, 2.54], [13.49, 12.19, 7.71], [9.16, 9.65, 9.04], [2.24, 0.9, 7.72], [1.17, 8.29, 6.06], [0.49, 6.48, 1.47], [5.64, 9.2, 5.08], [13.5, 5.01, 4.4], [11.98, 11.08, 6.17], [9.57, 10.91, 11.2], [1.9, 4.9, 7.62], [1.9, 7.34, 3.7], [4.34, 2.76, 4.68], [9.59, 3.77, 13.25]], "Ge": [[4.08, 5.41, 8.51], [1.36, 0.65, 13.1], [7.62, 7.14, 9.94], [7.08, 11.01, 4.3], [4.72, 12.97, 13.33], [13.75, 9.89, 4.88], [5.0, 1.13, 0.55], [6.84, 4.16, 7.93], [2.45, 2.92, 2.99], [6.78, 12.38, 2.23], [11.8, 0.48, 8.18], [10.5, 8.91, 12.4], [7.42, 11.21, 8.14], [11.33, 9.38, 7.78], [7.55, 2.83, 12.02], [2.38, 2.89, 6.29], [1.8, 1.88, 9.91], [6.09, 11.97, 11.45], [8.88, 3.81, 1.53], [8.94, 6.06, 12.84], [9.4, 0.21, 0.55]], "Sb": [[0.18, 13.74, 5.58], [12.09, 13.39, 3.64], [7.78, 5.82, 4.54], [12.04, 1.88, 2.2], [0.04, 12.43, 1.75], [10.15, 3.1, 6.76], [3.27, 5.82, 12.06], [2.35, 4.64, 0.9], [12.01, 10.47, 1.4], [12.11, 2.33, 11.4], [2.56, 12.28, 10.08], [10.14, 5.77, 2.9], [5.08, 9.8, 7.98], [1.08, 10.08, 8.49], [4.8, 0.16, 7.34], [5.96, 7.47, 2.98], [1.55, 11.68, 4.08], [13.27, 5.83, 13.2], [1.75, 8.56, 0.23], [13.49, 6.35, 6.83], [8.18, 8.33, 5.87]], "Se": [[3.62, 11.78, 7.16], [8.94, 12.02, 1.31], [10.98, 7.35, 6.54], [13.97, 0.52, 10.63], [11.67, 0.11, 13.94], [0.35, 3.5, 13.56], [8.71, 5.09, 8.96], [12.95, 8.97, 9.5], [0.99, 7.11, 11.73], [12.74, 9.37, 13.11], [3.9, 5.96, 3.7], [10.23, 6.98, 10.95], [4.11, 7.65, 13.72], [6.73, 6.14, 12.12], [5.64, 5.96, 6.84], [7.92, 0.44, 12.77], [5.12, 3.49, 9.46], [3.28, 1.62, 11.76], [6.42, 0.69, 2.42], [9.38, 7.93, 0.26], [7.51, 10.23, 12.23], [4.1, 0.34, 4.85], [7.15, 13.09, 9.66], [2.83, 9.24, 2.65], [2.74, 0.9, 1.59], [6.49, 4.27, 1.66], [7.47, 2.43, 6.54], [9.1, 9.79, 3.89], [2.41, 12.25, 12.83], [12.74, 8.64, 3.09], [7.59, 12.51, 6.13], [4.38, 10.45, 10.6], [4.01, 7.24, 9.97], [10.39, 0.63, 6.12], [10.24, 1.49, 9.88], [12.94, 2.73, 7.55], [5.03, 11.32, 1.01]]}}, "density": {"method": "The volume that VASP's r²SCAN+rVV10 gave after the learned potential's quench.", "known_error": "It was about 4% under the measured density in 32 chalcogenide glasses and films.", "g_per_cm3": 5.06}, "thermal_conductivity": {"method": "Calculated by the harmonic theory of Allen and Feldman, in r²SCAN+rVV10 without spin, by our plane-wave PAW DFT code. That relaxed the cell's atoms again at its volume, to 0.003 eV/Å, and found its force constants by perturbation theory, at 300 eV and Γ. They were interpolated to 4×4×4 wavevectors, with the long-ranged forces of the Born charges. A mode's diffusivity sums its couplings to the others by the heat flux, and we gave that sum's delta function a Gaussian's standard deviation of 0.41 meV, which is four spacings of the lower half of the modes. The modes have Bose–Einstein statistics, and the structure is frozen at every temperature. Anharmonicity, the long free paths of sound waves, any electrons' heat and a film's interfaces are left out.", "known_error": "It usually reads low, and it failed its check on changes. For about 35 chalcogenide glasses and films at room temperature, it gave a median of about 0.75 of the measured value, and 0.6 to 1.15 for eight in ten. Most bulk selenides read about 0.7, as did Ge₂Sb₂Te₅, the best-measured film, while one laboratory's films and two Te-rich glasses mostly read high. It followed the changes among bulk Ge–Ga–Se glasses, but among like tellurides it did worse than assuming none. Other temperatures are unchecked, and many such glasses soften or crystallise below 600 K.", "at_300_k_w_per_m_k": 0.165, "along_x_y_and_z_at_300_k_w_per_m_k": [0.158, 0.151, 0.188], "by_temperature_w_per_m_k": {"100 K": 0.15, "150 K": 0.159, "200 K": 0.163, "250 K": 0.164, "300 K": 0.165, "400 K": 0.166, "500 K": 0.167, "600 K": 0.167}}, "dielectric_response": {"method": "Perturbation theory in r²SCAN+rVV10 by our DFT code, on one shifted k-point, with the ions' part from the harmonic modes at Γ. One soft mode can dominate that part in a cell.", "known_error": "These weren't checked against measurements, and defect levels in a quenched cell's gap can inflate them. In 99 chalcogenide cells the electronic constant was a median 6% above that of a method in VASP, and the static one 9%. In this cell, the program warned that the k-points may be too few for this response.", "electronic_dielectric_constant": 14.1, "static_dielectric_constant": 23.9, "mean_born_charges_e": {"As": -0.34, "Ge": 2.17, "Sb": 1.72, "Se": -2.03}}, "run_times": ["r²SCAN+rVV10 relaxation, perturbation theory with a field and Allen–Feldman sums in our DFT code (98 atoms): 1,086 s on 16 vCPUs (AMD EPYC)."]}